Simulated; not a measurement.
{"formula": "BaBiO2Br", "space_group": "Cmcm", "property": "refractive index and optical absorption", "method": {"name": "r²SCAN with spin–orbit coupling, by independent particles, with the shift that would give HSE06's gap without the coupling, and without excitons, local fields or phonons", "program": "dft", "known_error": "In our tests it missed 15 measured gaps of compounds of Tl, Pb or Bi by 0.4 eV on average, mostly too low, and eight refractive indices were 4% too high."}, "notes": ["Each transition is smeared by 0.1 eV, which limits how well an onset is placed.", "The remaining notes are on the crystal's structure and ground state.", "With spin–orbit coupling a gap in r²SCAN is usually too narrow, so it needn't be nearer the real one than the gap without."], "values": {"refractive_index_at_long_wavelengths": 2.03, "electronic_permittivity": 4.13, "refractive_index_at_589_nm": 2.09, "refractive_index_at_589_nm_by_polarisation": {"along a": 2.11, "along b": 2.01, "along c": 2.16}, "birefringence_at_long_wavelengths": 0.138, "birefringence_at_589_nm": 0.156, "abbe_number": 23, "onset_of_direct_absorption_at_1_per_μm_eV": 4.38, "onset_above_band_gap_eV": 0.48, "onset_of_direct_absorption_at_10_per_μm_eV": 4.63, "direct_absorption_at_589_nm_per_μm": 0, "efficiency_of_an_ideal_solar_cell_0.5_μm_thick_by_direct_absorption_percent": 0.0}, "structure": {"cell": {"a": 5.997, "b": 13.485, "c": 5.777}, "sites": [["Ba", "4c", 0, 0.1115, 0.25], ["Bi", "4c", 0, 0.4272, 0.25], ["O", "8e", 0.276, 0, 0], ["Br", "4c", 0, 0.7532, 0.25]], "relaxed_in": "r²SCAN", "starting_structure": "a calculated one from the Materials Project"}, "ground_state": {"method": "r²SCAN", "program": "dft", "energy_above_hull_meV_per_atom": 0, "magnetic_order": "none"}, "notes_on_the_results": {"notes": ["Every transition is moved up by 0.62 eV, which without the coupling would make the least direct gap 4.28 eV, as in HSE06. The coupling narrows r²SCAN's least direct gap by 0.33 eV, to 3.34 eV, which the shift makes 3.96 eV. It narrows r²SCAN's band gap by 0.33 eV, and the same change turns the 4.23 eV in HSE06 into 3.90 eV.", "Direct absorption that is under 1 per μm, but can still matter in a thick piece, begins at the least direct gap of 3.96 eV.", "Some polarisation reaches 1 per μm at 4.33 eV, and at 4.56 eV all of them do, a spread of 0.24 eV. By axis, it is first reached at 4.56 eV along a, 4.33 eV along b and 4.36 eV along c.", "Up to 11 eV, the mean ε₂, smoothed by 0.1 eV, has peaks of 4.5 at 5.5 eV, 5.4 at 6.3 eV and 5.2 at 8.7 eV.", "Without the coupling, by the same functional and shift, absorption would reach 1 per μm at 4.65 eV, which is 0.42 eV above its band gap of 4.23 eV; the spread between polarisations would be 0.52 eV; the index at 589 nm would be 2.07; the Abbe number would be 25.8; a film's efficiency would be 0.0%.", "The remaining notes are on the crystal's structure and ground state.", "Without spin–orbit coupling, a wide gap in r²SCAN of an oxide of Bi is typically within about 10% of the measured edge of absorption."]}, "run_times": {"this_property": ["r²SCAN single point (10 atoms, 48 k-points): 9 s on 4 vCPUs (AMD EPYC).", "HSE06 single point with band energies (10 atoms, 36 k-points, bands at 4 k-points): 10 s on 16 vCPUs (AMD EPYC).", "r²SCAN+SOC single point with band energies (10 atoms, 48 k-points, with a search for the band edges over many further k-points): 13 s on 16 vCPUs (AMD EPYC).", "r²SCAN+SOC single point with independent-particle optics (10 atoms, 75 k-points, 4,800-point k-mesh for the optics, 196 bands): 13 min on 16 vCPUs (AMD EPYC).", "r²SCAN single point with independent-particle optics (10 atoms, 75 k-points, 4,800-point k-mesh for the optics, 98 bands): 77 s on 16 vCPUs (AMD EPYC).", "r²SCAN single point with independent-particle optics (10 atoms, 96 k-points, 48-point k-mesh for the optics, 98 bands, k·p interpolation between the k-points): 34 s on 4 vCPUs (AMD EPYC).", "Together these used 4.1 vCPU-hours."]}}